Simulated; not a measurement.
{"material": "amorphous As₁₄Ge₁₁Se₄₈Te₂₇", "nominal_atomic_percent": {"As": 14.0, "Ge": 11.0, "Se": 48.0, "Te": 27.0}, "how_its_cells_were_made": "A learned potential (a NEP) cooled 6 melts of about 100 atoms (starting temperature 1200 K) at 0.7 K/ps, under 0.3 GPa, and another, PET-MAD, annealed them. VASP, in r²SCAN+rVV10 without spin, then relaxed each glass's atoms and volume at 0 K. The melts were cooled under a load, which was chosen to bring six trial glasses near their measured densities. So fast a quench leaves more disorder than a real glass has, and the composition may really crystallise or unmix.", "cell": "Number 2 of 6. One cell's values scatter about the glass's.", "atoms_in_the_cell": {"As": 14, "Ge": 11, "Se": 48, "Te": 27}, "structure": {"method": "A learned potential's quench, last relaxed in r²SCAN+rVV10 by our DFT code.", "cubic_cell_side_angstrom": 14.702, "positions_angstrom": {"As": [[13.23, 10.18, 1.95], [10.57, 7.43, 9.09], [12.89, 9.92, 9.09], [5.42, 10.84, 1.21], [4.35, 12.1, 14.05], [1.75, 10.96, 1.53], [3.34, 9.88, 5.85], [14.33, 1.85, 4.09], [7.79, 13.6, 14.47], [1.16, 11.33, 10.71], [6.18, 13.04, 8.44], [7.06, 2.71, 7.33], [7.2, 6.9, 3.86], [3.16, 7.14, 13.78]], "Ge": [[0.37, 0.44, 7.45], [5.03, 6.23, 1.3], [0.39, 4.79, 2.72], [13.8, 3.07, 9.78], [9.26, 10.13, 14.12], [10.24, 9.83, 2.98], [1.04, 6.01, 11.08], [2.48, 6.84, 3.93], [3.42, 10.37, 8.27], [9.81, 7.81, 5.92], [11.13, 6.86, 13.83]], "Se": [[9.19, 9.97, 5.13], [2.43, 4.48, 4.01], [0.44, 3.76, 11.66], [6.9, 12.6, 1.84], [14.27, 0.71, 9.69], [12.1, 8.38, 3.14], [8.16, 0.65, 6.19], [4.69, 0.89, 14.29], [8.47, 7.35, 7.83], [6.31, 12.56, 12.72], [1.47, 9.43, 9.26], [8.48, 9.18, 1.48], [11.78, 5.77, 1.15], [6.72, 13.45, 6.12], [3.35, 6.41, 11.48], [12.95, 0.37, 2.74], [10.62, 9.82, 9.7], [5.73, 9.84, 5.58], [10.39, 2.01, 8.53], [5.52, 1.36, 10.43], [3.27, 5.01, 0.35], [0.48, 7.17, 2.69], [5.55, 7.46, 14.07], [1.45, 10.14, 12.82], [9.49, 6.19, 4.21], [13.46, 11.54, 10.74], [5.27, 9.21, 9.31], [3.67, 11.65, 2.76], [13.28, 4.03, 4.05], [9.83, 12.43, 14.02], [6.85, 5.1, 2.3], [0.49, 13.01, 1.01], [14.65, 4.09, 7.79], [0.27, 3.84, 0.54], [5.89, 5.96, 5.71], [8.87, 6.15, 13.56], [12.27, 6.25, 11.85], [3.8, 10.24, 12.59], [11.52, 11.78, 2.56], [2.56, 7.62, 6.18], [13.28, 1.36, 6.21], [5.87, 3.62, 5.39], [4.23, 7.98, 2.75], [11.91, 7.54, 6.91], [0.36, 10.76, 3.48], [3.56, 12.69, 8.46], [11.43, 9.25, 13.78], [2.38, 1.21, 13.73]], "Te": [[8.3, 7.19, 11.33], [8.3, 13.67, 10.13], [9.42, 3.61, 6.71], [10.73, 0.69, 4.0], [14.63, 6.42, 8.76], [7.54, 9.82, 12.14], [11.06, 13.89, 10.01], [1.09, 13.78, 13.37], [9.12, 2.85, 0.22], [0.64, 12.54, 7.25], [4.63, 2.22, 1.74], [2.67, 14.12, 4.59], [12.11, 0.31, 12.83], [5.08, 0.53, 3.86], [11.31, 3.59, 10.29], [6.71, 3.47, 11.22], [6.89, 10.5, 7.87], [2.68, 1.34, 6.64], [6.04, 4.99, 9.05], [10.77, 13.21, 7.13], [14.33, 7.72, 12.47], [3.36, 4.19, 8.61], [9.5, 1.19, 12.74], [12.41, 3.44, 0.31], [8.65, 0.97, 2.2], [12.76, 11.43, 6.72], [3.18, 2.41, 10.73]]}}, "density": {"method": "The volume that VASP's r²SCAN+rVV10 gave after the learned potential's quench.", "known_error": "It was about 4% under the measured density in 32 chalcogenide glasses and films.", "g_per_cm3": 4.75}, "thermal_conductivity": {"method": "Calculated by the harmonic theory of Allen and Feldman, in r²SCAN+rVV10 without spin, by our plane-wave PAW DFT code. That relaxed the cell's atoms again at its volume, to 0.003 eV/Å, and found its force constants by perturbation theory, at 300 eV and Γ. They were interpolated to 4×4×4 wavevectors, with the long-ranged forces of the Born charges. A mode's diffusivity sums its couplings to the others by the heat flux, and we gave that sum's delta function a Gaussian's standard deviation of 0.33 meV, which is four spacings of the lower half of the modes. The modes have Bose–Einstein statistics, and the structure is frozen at every temperature. Anharmonicity, the long free paths of sound waves, any electrons' heat and a film's interfaces are left out.", "known_error": "It usually reads low, and it failed its check on changes. For about 35 chalcogenide glasses and films at room temperature, it gave a median of about 0.75 of the measured value, and 0.6 to 1.15 for eight in ten. Most bulk selenides read about 0.7, as did Ge₂Sb₂Te₅, the best-measured film, while one laboratory's films and two Te-rich glasses mostly read high. It followed the changes among bulk Ge–Ga–Se glasses, but among like tellurides it did worse than assuming none. Other temperatures are unchecked, and many such glasses soften or crystallise below 600 K.", "at_300_k_w_per_m_k": 0.139, "along_x_y_and_z_at_300_k_w_per_m_k": [0.169, 0.117, 0.13], "by_temperature_w_per_m_k": {"100 K": 0.129, "150 K": 0.135, "200 K": 0.137, "250 K": 0.138, "300 K": 0.139, "400 K": 0.139, "500 K": 0.14, "600 K": 0.14}}, "dielectric_response": {"method": "Perturbation theory in r²SCAN+rVV10 by our DFT code, on one shifted k-point, with the ions' part from the harmonic modes at Γ. One soft mode can dominate that part in a cell.", "known_error": "These weren't checked against measurements, and defect levels in a quenched cell's gap can inflate them. In 99 chalcogenide cells the electronic constant was a median 6% above that of a method in VASP, and the static one 9%. In this cell, the program warned that the k-points may be too few for this response.", "electronic_dielectric_constant": 10.3, "static_dielectric_constant": 21.7, "mean_born_charges_e": {"As": 1.76, "Ge": 2.56, "Se": -1.15, "Te": 0.09}}, "run_times": ["r²SCAN+rVV10 relaxation, perturbation theory with a field and Allen–Feldman sums in our DFT code (100 atoms): 1,342 s on 16 vCPUs (AMD EPYC)."]}